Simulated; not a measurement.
{"formula": "Sc2Co3Ga4", "space_group": "Fmmm", "property": "relaxed structure and formation energy", "method": {"name": "r²SCAN", "program": "dft", "known_error": "On magnetic metals in our tests, it missed measured formation enthalpies by 0.08 eV per atom and volumes by 2% on average. Its competing phases and elements may have used any of our builds. Put on one zero, their energies agreed within 0.13 meV per atom in nine of ten, but about one magnetic run in fifty ended in another state."}, "notes": ["A learned potential took the relaxation's first steps, and DFT finished it. No distortion of lower symmetry was looked for, except any that an order of spins or orbitals brings, so the crystal may be unstable against one.", "The hull is built from a list of measured and predicted phases of these elements, in the same method. Most of those were relaxed by a learned potential and then loosely by DFT, which in a few left the potential's cell as it was.", "In our tests the cohesive energies of 22 transition metals missed by 0.4 eV per atom on average, and a compound carries its elements' errors in proportion.", "The states at the Fermi level are averaged over about 0.1 eV.", "A label such as Co1 counts that element's sites, in the structure's order.", "The formation energy is relative to hcp Sc (ferromagnetic in r²SCAN, unlike the real metal; the moments lower that metal by about 40 meV per Sc atom), ferromagnetic fcc Co (lower in r²SCAN than its usual form) and α-Ga.", "Our list of phases has no other structure of this formula, so none was compared.", "r²SCAN puts the magnetic metals Cr, Fe and Co too low in energy beside many of their compounds, so one that has been made can seem unstable, most of all where that element is among its competing phases. In our tests, the formation energies of CoSb, Co₂P, Zr₂Co, HfCo₂, FeGe, FeSi and Cr₃Si lay about 0.1 to 0.2 eV per atom above measured ones, but those of Pt's alloys with Cr or Fe (CrPt₃, FePt, FePt₃ and Fe₃Pt) lay about as far below.", "r²SCAN can give a metal moments that are too large, or that the real one lacks, and can choose the wrong order."], "values": {"formation_energy_eV_per_atom": -0.388, "energy_above_hull_meV_per_atom": 78, "cohesive_energy_eV_per_atom": 4.12, "band_gap_eV": 0.0, "states_at_fermi_level_per_eV_per_atom": 0.4, "unenhanced_sommerfeld_coefficient_mJ_per_K2_per_mol_of_atoms": 0.94, "density_g_per_cm3": 6.74, "volume_Å3_per_atom": 14.93, "magnetic_order": "antiferromagnetic", "kind_of_order_is_decided_in_this_method": true, "net_moment_μB_per_formula_unit": 0.0, "dimensions_of_bonding": 3, "is_polar": false, "nearest_neighbours_Å": {"Co–Co": 2.48, "Co–Ga": 2.51, "Sc–Co": 2.9}, "neighbours": {"Sc": "6 Co (4 at 2.90 and 2 at 2.95 Å), 8 Ga (2 at 2.93, 4 at 2.95 and 2 at 2.97 Å) and 1 Sc at 3.00 Å", "Co1": "4 Co at 2.48 Å, 4 Ga at 2.51 Å and 4 Sc at 2.95 Å [icosahedron]", "Co2": "4 Co (2 at 2.48 and 2 at 2.54 Å), 4 Ga at 2.55 Å and 4 Sc at 2.90 Å [icosahedron]", "Ga": "3 Co (1 at 2.51 and 2 at 2.55 Å), 4 Ga (1 at 2.52, 1 at 2.79 and 2 at 2.94 Å) and 4 Sc (1 at 2.93, 2 at 2.95 and 1 at 2.97 Å)"}, "lowest_mixture_of_other_formulas": [{"formula": "Sc3CoGa5", "space_group": "P-62m", "share_of_atoms": 0.615, "formation_energy_eV_per_atom": -0.651, "structure_is_by_analogy": true}, {"formula": "ScCo6Ga6", "space_group": "Immm", "share_of_atoms": 0.222, "formation_energy_eV_per_atom": -0.296, "structure_is_by_analogy": true}, {"formula": "Co", "share_of_atoms": 0.162}], "energy_above_that_mixture_meV_per_atom": 78}, "structure": {"cell": {"a": 5.076, "b": 8.535, "c": 12.407}, "sites": [["Sc", "8i", 0, 0, 0.3789], ["Co", "4a", 0, 0, 0], ["Co", "8e", 0.25, 0.25, 0], ["Ga", "16m", 0, 0.1635, 0.1677]], "relaxed_in": "r²SCAN", "before_relaxation": {"source": "a calculated one from the Alexandria database", "space_group": "Fmmm", "cell": {"a": 5.107, "b": 8.719, "c": 12.227}, "sites": [["Sc", "8i", 0, 0, 0.3806], ["Co", "4a", 0, 0, 0], ["Co", "8e", 0.25, 0.25, 0], ["Ga", "16m", 0, 0.1667, 0.1603]]}}, "run_times": {"relaxation_and_ground_state": ["The learned potential PET-OMat, first guess at the structure, which DFT may not use (9 atoms): 10 s on 4 vCPUs (AMD EPYC).", "r²SCAN single point, 4 runs (9 atoms): from 9 s (384 k-points, light settings) to 21 s (384 k-points, spin-polarised, light settings) on 4 vCPUs (AMD EPYC), summing to 62 s.", "r²SCAN single point, 12 runs (spin-polarised): from 14 s to 57 s (both of those: 18 atoms, 192 k-points, light settings) on 16 vCPUs (AMD EPYC), summing to 4.9 min.", "r²SCAN relaxation, 6 runs: from 9 s (9 atoms, 300 k-points, 6 steps) to 46 s (9 atoms, 300 k-points, spin-polarised, 11 steps) on 16 vCPUs (AMD EPYC), summing to 2.5 min.", "r²SCAN single point with band energies (18 atoms, 384 k-points, bands at 144 k-points, spin-polarised): 78 s on 16 vCPUs (AMD EPYC).", "Together these used 2.4 vCPU-hours."]}}